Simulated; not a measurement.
{"formula": "Bi5O7(NO3)", "space_group": "P2_1/c", "property": "point defect", "of": {"defect": "La on Bi's site", "site": ["Bi", "4e", 0.3476, 0.6879, 0.905]}, "method": {"name": "r²SCAN supercell at one k-point, searched from several starting structures in PBEsol, corrected for its size, and set against HSE06's band edges", "program": "VASP 6.6.1, with our DFT code for the band edges and the permittivity, and pydefect 0.10.1 for the correction"}, "notes": ["Where La has a partly filled d or f shell, its levels are less sure, since r²SCAN misplaces such a shell.", "An electron that might trap itself beside it wasn't sought. Only the nearest neighbours are listed, so longer bonds may be left out. In such a compound of Bi, HSE06's gap may be too wide as well as too narrow, and the levels' depths err with it. The edges' error also passes into the formation energies of charged states, and of those with a shallow or localised carrier."], "caution": "Some of these results are doubtful; see the notes after them.", "values": {"host_band_gap_eV": 3.91, "stable_charges": [0], "transition_levels": [], "formation_energy_with_fermi_level_at_valence_band_top_eV": {"0": 0.2}, "formation_energy_with_fermi_level_in_mid_gap_eV": 0.2, "growth_for_these_energies": {"chemical_potentials_from_elements_at_0_K_eV": {"La": -9.15, "Bi": -2.7}, "in_equilibrium_with": ["N₂ gas at 1000 K and 1 bar", "solid Bi₂O₃ from the Materials Project", "solid La₃Bi₅O₁₂ (structure by analogy)"]}}, "structure": {"cell": {"a": 8.644, "b": 23.362, "c": 5.559, "beta": 108.34}, "sites": [["Bi", "4e", 0.0013, 0.2014, 0.1984], ["Bi", "4e", 0.3018, 0.5613, 0.4132], ["Bi", "4e", 0.3476, 0.6879, 0.905], ["Bi", "4e", 0.3478, 0.189, 0.8778], ["Bi", "4e", 0.3622, 0.0615, 0.4013], ["N", "4e", 0.0035, 0.0741, 0.6867], ["O", "4e", 0.0692, 0.6105, 0.9789], ["O", "4e", 0.0685, 0.5302, 0.7821], ["O", "4e", 0.145, 0.7453, 0.6602], ["O", "4e", 0.1496, 0.083, 0.8171], ["O", "4e", 0.1596, 0.234, 0.6006], ["O", "4e", 0.2525, 0.641, 0.529], ["O", "4e", 0.3986, 0.1455, 0.5705], ["O", "4e", 0.4579, 0.5291, 0.7729], ["O", "4e", 0.4805, 0.7427, 0.7164], ["O", "4e", 0.4877, 0.5968, 0.2937]], "relaxed_in": "r²SCAN", "starting_structure": "a measured one from the Crystallography Open Database"}, "ground_state": {"method": "r²SCAN", "program": "our DFT code", "energy_above_hull_meV_per_atom": 0, "magnetic_order": "none"}, "notes_on_the_results": {"notes": ["Charges from +2 to −2 were calculated, in a supercell of 128 atoms whose images lie 8.7 Å apart. There, at one mean-value k-point, away from Γ, VASP relaxed 19 defect structures with PBEsol, and then, with r²SCAN, the best at each charge that the defect held. A relaxation stops, often at its first step in the second functional, once it is predicted to gain under 4 meV more in the first or 8 meV in the second, and that gain is counted. One that runs out of steps may have up to 50 meV left. The size correction (after Kumagai and Oba) uses a static permittivity of 18 to 24 by axis. Of three sites it is on the one that is lowest at a charge of 0, by 0.17 and 0.61 eV in PBEsol. Its other charges were started only there, and on another site its levels may differ. Of the five sites that Bi has, only three were calculated.", "Aligned by the mean electrostatic potential, HSE06's valence-band top lies 0.49 eV below r²SCAN's, and its conduction-band bottom 0.41 eV above r²SCAN's, whose gap is 3.01 eV with the supercell's settings. These values leave out spin–orbit coupling, which narrows the ground state's gap by 0.06 eV. Unless it is said below, a deep level stays put while those edges move, so its depth changes by that edge's shift.", "At a charge of 0, it has 8 O at 2.37 to 2.77 Å, where Bi had 5 O at 2.19 to 2.38 Å. At a charge of +1 the defect has the localised hole. 25% of its orbital is on one Bi, with 52% in all on four O nearby. The Bi's 5 bonds to O, of 2.22 to 2.35 Å, shorten by between 0.06 and 0.11 Å.", "At a charge of +2 it or the atoms near it can rearrange, but the best such structure that was found misses being stable by 0.26 eV where it comes nearest: it has 8 O at 2.36 to 2.66 Å, where Bi had 5 O at 2.19 to 2.38 Å, and lies 0.5 Å off the site, and one O atom has moved 1.2 Å off its site, and two O have formed a bond of 1.47 Å.", "By these energies the crystal can't form from N₂ and O₂ at 1000 K and 1 bar (−1.03 eV for N and −1.10 eV for O), so the growth that needs the least of those gases is taken, whether or not it is the best.", "The following capture's numbers are only for information, and aren't settled, since the energy of one of its two charges isn't. At a charge of +1 the defect can capture an electron from the conduction-band bottom, which frees 3.15 eV. The atoms then move, by 4.5 amu^½ Å in mass-weighted distance, and give 0.78 eV to phonons, so the emission peaks at 2.37 eV. Of that relaxation, 0.14 eV is the correction for the cell's size, mostly for the ions' polarisation beyond it. The motion and its forces are only those within the cell. By the forces that set off that motion, the phonons' mean energy is 59 meV, and so the Huang–Rhys factor is 13. That makes the band 0.50 eV wide at half its height in the cold, and 0.56 eV at 300 K. The two states' parabolas cross 1.8 eV up, which is the classical barrier to capture without light. Any error in HSE06's gap passes into these energies.", "A hole traps itself beside it by 0.77 eV, and in the perfect crystal by 0.62 eV, so the defect hardly binds it, and the energy and levels at a charge of +1 aren't counted.", "These numbers aren't settled, and are only for information. With the Fermi level at the valence-band top, the formation energy came out at −0.30 eV at a charge of +2 and −0.56 eV at +1. A localised carrier's energy is from an orbital of the distorted cell without it, and moves with its band edge from r²SCAN to HSE06. Counted from the valence-band top, the runs put the level (+1/0) at 0.77 eV.", "The remaining notes are on the crystal's structure and ground state.", "Without spin–orbit coupling, a wide gap in r²SCAN of an oxide of Bi is typically within about 10% of the measured edge of absorption."], "on_the_method": {"known_error": "This sort of defect wasn't checked systematically, but donors' levels deeper than 0.1 eV were 0.4 eV from measured ones on average, and anion vacancies' 0.6 eV; formation energies were 0.5 eV off for Schottky and Frenkel pairs, nearly all in halides, and a like calculation of neutral oxygen vacancies was 0.8 eV off."}}, "run_times": {"this_property": ["Our DFT code, r²SCAN single point, 2 runs (64 atoms): 11 s (12 k-points) and 36 s (40 k-points) on 16 vCPUs (AMD EPYC).", "Our DFT code, HSE06 single point with band energies (64 atoms, 6 k-points, bands at 1 k-point): 5.1 min on 32 vCPUs (AMD EPYC).", "Our DFT code, r²SCAN single point with band energies (64 atoms, 20 k-points, bands at 4 k-points): 26 s on 16 vCPUs (AMD EPYC).", "Our DFT code, r²SCAN DFPT Γ-point phonons, permittivity and Born charges with their ground state (64 atoms, 12 k-points, further k-points of its own for the field's response): 8.8 min on 16 vCPUs (AMD EPYC).", "Our DFT code, r²SCAN DFPT Γ-point phonons with their ground state (64 atoms, 40 k-points): 58 min on 16 vCPUs (AMD EPYC).", "pydefect, finite-size charge corrections, 22 runs: 2 to 11 s each on 4 vCPUs, summing to 77 s.", "Its runs, timed or not, include those on the perfect crystal, and any on an element, but not those behind its hull of competing phases."]}}